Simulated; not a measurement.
{"formula": "Ba6Ge25", "space_group": "P4_132", "property": "the elastic constants, and the bulk, shear and Young's moduli, in HSE06", "method": {"name": "small strains in HSE06, starting from the crystal as relaxed in HSE06", "program": "dft", "run_in": "HSE06", "as_run": ["The DFT code strained the relaxed crystal in HSE06. Its stresses are corrected for a coarse k-mesh by runs of r²SCAN. r²SCAN has next to no gap there, so that correction is rough. In our tests on six metals, a third fewer k-points along each axis of the coarse mesh moved the bulk modulus by up to 1% and the shear modulus by up to 17%."], "by_quantity": ["elastic constant C₁₁, elastic constant C₁₂, elastic constant C₁₃, elastic constant C₃₃, elastic constant C₄₄, elastic constant C₆₆, isotropic Poisson's ratio, isotropic shear modulus, isotropic Young's modulus: HSE06; perhaps far from converged in the k-mesh"], "in_general": "The crystal is relaxed in HSE06, with D3 dispersion if its ground state is in HSE06+D3 or has layers, chains or molecules, and strained slightly along each independent direction, in its magnetic order. Each cell's atoms are relaxed on a coarse k-mesh, and r²SCAN's change of stress on a fine one corrects for that, except in magnetic, correlated or nearly gapless insulators. The moduli are Hill's means at 0 K. The DFT code relaxes the crystal and each strained cell's atoms, and gives the stresses. Our own scripts combine them and fit the constants.", "caveats": ["A hybrid's shear constants of a metal may be far from converged on this k-mesh, and any instability may be the mesh's. In one test in PBE0, C₁₁ − C₁₂ ran from −29 to +86 GPa over five meshes.", "Those differ slightly, which adds to the error of any difference between the runs, and can by itself fail a check."]}, "caution": "Some of these results are doubtful; see the notes after them.", "structure": {"cell": {"a": 14.644}, "sites": [["Ba", "4a", 0.375, 0.375, 0.375], ["Ba", "8c", 0.0581, 0.0581, 0.0581], ["Ba", "12d", 0.125, 0.1901, 0.4401], ["Ge", "8c", 0.2158, 0.2158, 0.2158], ["Ge", "8c", 0.8256, 0.8256, 0.8256], ["Ge", "12d", 0.125, 0.8298, 0.0798], ["Ge", "24e", -0.0016, 0.2945, 0.0421], ["Ge", "24e", 0.0104, 0.3743, 0.3161], ["Ge", "24e", 0.0833, 0.5841, 0.6464]], "relaxed_in": "HSE06", "starting_structure": "a measured one from the Crystallography Open Database"}, "values": {"bulk_modulus_in_HSE06_in_GPa": 43, "shear_modulus_in_HSE06_in_GPa": 27, "Young's_modulus_in_HSE06_in_GPa": 67}, "notes_on_the_results": {"notes": ["The DFT code strained the relaxed crystal in HSE06. Its stresses are corrected for a coarse k-mesh by runs of r²SCAN. r²SCAN has next to no gap there, so that correction is rough. In our tests on six metals, a third fewer k-points along each axis of the coarse mesh moved the bulk modulus by up to 1% and the shear modulus by up to 17%.", "Elastic constants in GPa (atoms relaxed under strains of about 2%): C₁₁ = 79.5, C₁₂ = 25.2, C₄₄ = 26.8.", "A polycrystal, by Hill's mean: bulk modulus 43.3 GPa, shear modulus 26.9 GPa, Young's modulus 66.9 GPa, Poisson's ratio 0.24.", "A strain moves atoms by up to 0.11 Å, so a constant may depend on the strain's size.", "Held at HSE06's lattice and not its own, and with its atoms relaxed, r²SCAN gives a bulk modulus of 44.2 GPa and a shear modulus of 25.2 GPa."]}, "run_times": {"this_calculation": ["r²SCAN relaxation in a fixed cell for the elastic constants (124 atoms, 4×4×4 k-mesh, 3 steps): 1.8 h on 16 vCPUs (AMD EPYC).", "r²SCAN relaxation in a fixed cell for the elastic constants, 2 runs (124 atoms, 4×4×4 k-mesh): 2.5 h (11 steps) and 5.1 h (13 steps) on 32 vCPUs.", "HSE06 relaxation in a fixed cell for the elastic constants, 2 runs (124 atoms, 4 k-points): 8.8 h (9 steps) and 11 h (11 steps) on 32 vCPUs (AMD EPYC).", "r²SCAN single point for the elastic constants, 2 runs (124 atoms, 4 k-points): 70 s each on 16 vCPUs (Intel Xeon).", "r²SCAN single point for the elastic constants, 2 runs (124 atoms, 4×4×4 k-mesh): 35 to 57 min each on 32 vCPUs (Intel Xeon).", "Together these used 947 vCPU-hours."]}}